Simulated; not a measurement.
{"series": "AlN with 24 X on cation sites, in a cell of 48 formula units, stress-free", "what_changes": "the element X", "about": "These values are gathered from the members' own records, and the series may have further members that aren't given here. A pair of members is compared in the methods that have both. The methods disagree on it if two put it in opposite orders, each by more than any stated margin, and it's otherwise too close to tell if one is within that margin. Signs are counted likewise. A percentage is null where the mean size is within the margin. Agreement between methods doesn't show that they're right.", "quantities": [{"quantity": "the rock salt phase's energy over the wurtzite phase's, in meV per formula unit", "methods_and_checks": ["DFT, from structures that the learned potential PET-MAD proposed. Each semilocal functional has its own relaxations, and any other method is a single point on those of r²SCAN+rVV10. Rock salt's cations are always quasi-random. The nearest checks against measurements follow, for r²SCAN+rVV10. The dopant's share past which rock salt is lower than wurtzite, against where it first appears in films: 33% off on 4 values (mark 25%). This missed our marks. It's 49% against 35 to 40% in AlScN, 37% against 58% in ZnMgO, and 19% against 30% in AlCrN."], "members": [{"member": "Sc", "note": "The wurtzite phase isn't kept in PBEsol and LDA.", "r²SCAN+rVV10": -5.9, "r²SCAN": 39.4, "HSE06": 10.5}, {"member": "Y", "note": "Its own record lists a doubt. In r²SCAN, the rock salt phase distorted past our own limit of 0.40 Å rms.", "r²SCAN+rVV10": 203.9, "PBEsol": 153.5, "LDA": 143.9, "HSE06": 220.8}, {"member": "La", "note": "No value, as the wurtzite phase stayed polar, but distorted past our own limit of 0.40 Å rms."}, {"member": "Lu", "r²SCAN+rVV10": 149.2, "r²SCAN": 195.7, "PBEsol": 97.2, "LDA": 82.0, "HSE06": 182.6}, {"member": "In", "r²SCAN+rVV10": 521.4, "r²SCAN": 569.3, "PBEsol": 485.5, "LDA": 490.8, "HSE06": 575.5}, {"member": "Er", "r²SCAN+rVV10": 195.7, "r²SCAN": 233.8, "PBEsol": 146.1, "LDA": 134.1, "HSE06": 225.6}, {"member": "Ga", "r²SCAN+rVV10": 642.7, "r²SCAN": 691.3, "PBEsol": 576.3, "LDA": 580.7, "HSE06": 666.4}, {"member": "Cr", "note": "Its own record lists a doubt. The search for electronic states lowered the wurtzite phase by 0.17 eV a cell in LDA and 0.07 eV a cell in HSE06. The lower energy is used, but the atoms weren't relaxed again in that state. In the wurtzite phase the DFT code warned of changed_order, lost_moment and unconfirmed_state. In r²SCAN+rVV10 the wurtzite phase has almost no gap, for which the run's four k-points are few. In PBEsol, the rock salt phase didn't settle, so it has no value there. The search for electronic states lowered the rock salt phase by 1.90 eV a cell in LDA. The lower energy is used, but the atoms weren't relaxed again in that state. In the rock salt phase the DFT code warned of changed_order, lost_moment, lower_energy_magnetic_state and unconfirmed_state. The cell's net moment differs between the rock salt phase and the wurtzite phase, at 2 against 5 μB in LDA, so the energy between them includes a change of spins. In the r²SCAN+rVV10 relaxation's own k-point and electronic state, the rock salt phase lies at -261.0 meV per formula unit, and not -250.0.", "r²SCAN+rVV10": -250.0, "r²SCAN": -203.7, "LDA": -232.2, "HSE06": -344.5}], "agreement": {"margin": 2.0, "all methods": {"on_each_member's_sign": {"agree": 6, "disagree": 1}, "on_each_pair's_order": {"agree": 20, "disagree": 1}}, "HSE06 against r²SCAN+rVV10": {"on_each_member's_sign": {"agree": 6, "disagree": 1}, "on_each_pair's_order": {"agree": 20, "disagree": 1}, "mean_difference": 11.4, "mean_absolute_difference_as_percent_of_the_mean_size": 13.7, "mean_absolute_difference_in_changes_between_members_as_percent_of_their_mean_size": 13.0}, "r²SCAN against r²SCAN+rVV10": {"on_each_member's_sign": {"agree": 5, "disagree": 1}, "on_each_pair's_order": {"agree": 15, "disagree": 0}, "mean_difference": 45.4, "mean_absolute_difference_as_percent_of_the_mean_size": 15.5, "mean_absolute_difference_in_changes_between_members_as_percent_of_their_mean_size": 1.0}, "LDA against r²SCAN+rVV10": {"on_each_member's_sign": {"agree": 6, "disagree": 0}, "on_each_pair's_order": {"agree": 15, "disagree": 0}, "mean_difference": -43.9, "mean_absolute_difference_as_percent_of_the_mean_size": 15.2, "mean_absolute_difference_in_changes_between_members_as_percent_of_their_mean_size": 9.3}, "PBEsol against r²SCAN+rVV10": {"on_each_member's_sign": {"agree": 5, "disagree": 0}, "on_each_pair's_order": {"agree": 10, "disagree": 0}, "mean_difference": -50.9, "mean_absolute_difference_as_percent_of_the_mean_size": 14.8, "mean_absolute_difference_in_changes_between_members_as_percent_of_their_mean_size": 4.8}}}, {"quantity": "the wurtzite phase's gap, in eV", "methods_and_checks": ["DFT, from structures that the learned potential PET-MAD proposed. Each semilocal functional has its own relaxations, and any other method is a single point on those of r²SCAN+rVV10. The gap counts a defect's level. The nearest checks against measurements follow. The HSE06 gap, against AlScN, AlBN, AlYN and ZnMgO films: 12% off on 13 values (mark 10%); the changes are 39% off; 7 of 8 go the right way. This missed our marks."], "members": [{"member": "Sc", "note": "The wurtzite phase isn't kept in PBEsol and LDA.", "r²SCAN+rVV10": 2.78, "r²SCAN": 3.04, "HSE06": 3.6}, {"member": "Y", "r²SCAN+rVV10": 2.62, "r²SCAN": 2.67, "PBEsol": 2.24, "LDA": 2.18, "HSE06": 3.35}, {"member": "La", "note": "No value, as the wurtzite phase stayed polar, but distorted past our own limit of 0.40 Å rms."}, {"member": "Lu", "r²SCAN+rVV10": 3.17, "r²SCAN": 3.21, "PBEsol": 2.71, "LDA": 2.69, "HSE06": 3.94}, {"member": "In", "r²SCAN+rVV10": 1.7, "r²SCAN": 1.72, "PBEsol": 1.28, "LDA": 1.43, "HSE06": 2.46}, {"member": "Er", "r²SCAN+rVV10": 2.82, "r²SCAN": 2.88, "PBEsol": 2.43, "LDA": 2.41, "HSE06": 3.54}, {"member": "Ga", "r²SCAN+rVV10": 3.52, "r²SCAN": 3.51, "PBEsol": 2.92, "LDA": 3.19, "HSE06": 4.36}, {"member": "Cr", "note": "Its own record lists a doubt. The search for electronic states lowered the wurtzite phase by 0.17 eV a cell in LDA and 0.07 eV a cell in HSE06. The lower energy is used, but the atoms weren't relaxed again in that state. In the wurtzite phase the DFT code warned of changed_order, lost_moment and unconfirmed_state. In r²SCAN+rVV10 the wurtzite phase has almost no gap, for which the run's four k-points are few.", "r²SCAN+rVV10": 0.0, "r²SCAN": 0.0, "PBEsol": 0.0, "LDA": 0.0, "HSE06": 0.46}], "agreement": {"margin": 0.03, "all methods": {"on_each_member's_sign": {"agree": 6, "disagree": 0, "too_close_to_tell": 1}, "on_each_pair's_order": {"agree": 20, "disagree": 1}}, "r²SCAN against r²SCAN+rVV10": {"on_each_member's_sign": {"agree": 6, "disagree": 0, "too_close_to_tell": 1}, "on_each_pair's_order": {"agree": 20, "disagree": 1}, "mean_difference": 0.06, "mean_absolute_difference_as_percent_of_the_mean_size": 2.6, "mean_absolute_difference_in_changes_between_members_as_percent_of_their_mean_size": 7.0}, "HSE06 against r²SCAN+rVV10": {"on_each_member's_sign": {"agree": 6, "disagree": 0, "too_close_to_tell": 1}, "on_each_pair's_order": {"agree": 20, "disagree": 1}, "mean_difference": 0.729, "mean_absolute_difference_as_percent_of_the_mean_size": 30.7, "mean_absolute_difference_in_changes_between_members_as_percent_of_their_mean_size": 10.1}, "PBEsol against r²SCAN+rVV10": {"on_each_member's_sign": {"agree": 5, "disagree": 0, "too_close_to_tell": 1}, "on_each_pair's_order": {"agree": 15, "disagree": 0}, "mean_difference": -0.375, "mean_absolute_difference_as_percent_of_the_mean_size": 16.3, "mean_absolute_difference_in_changes_between_members_as_percent_of_their_mean_size": 14.7}, "LDA against r²SCAN+rVV10": {"on_each_member's_sign": {"agree": 5, "disagree": 0, "too_close_to_tell": 1}, "on_each_pair's_order": {"agree": 15, "disagree": 0}, "mean_difference": -0.322, "mean_absolute_difference_as_percent_of_the_mean_size": 14.0, "mean_absolute_difference_in_changes_between_members_as_percent_of_their_mean_size": 13.5}}}, {"quantity": "the barrier to uniform reversal by the layered hexagonal structure, in meV per formula unit", "methods_and_checks": ["DFT, from structures that the learned potential PET-MAD proposed. Each semilocal functional has its own relaxations, and any other method is a single point on those of r²SCAN+rVV10. A barrier is its top over the starting state, so it leaves out the larger climb from any lower structure on the way. Barriers have no measured values. The nearest checks against measurements follow, for r²SCAN+rVV10. The steepest slope of a uniform reversal's energy against its polarisation, in stress-free cells, against alloy films' coercive fields: 4.0 times as large on 9 values (mark 50%). This missed our marks. In clamped AlScN it's 6 times. Films switch by nuclei and moving walls. That slope's relative changes, against those of coercive fields: the changes are 39% off; 12 of 14 go the right way. This met our marks."], "members": [{"member": "Sc", "note": "The wurtzite phase isn't kept in PBEsol and LDA.", "r²SCAN+rVV10": 17.1, "r²SCAN": 24.9, "HSE06": 16.5}, {"member": "Y", "r²SCAN+rVV10": 144.5, "r²SCAN": 150.8, "PBEsol": 113.0, "LDA": 113.6, "HSE06": 140.5}, {"member": "La", "note": "No value, as the wurtzite phase stayed polar, but distorted past our own limit of 0.40 Å rms."}, {"member": "Lu", "r²SCAN+rVV10": 109.7, "r²SCAN": 116.8, "PBEsol": 81.7, "LDA": 77.5, "HSE06": 116.7}, {"member": "In", "r²SCAN+rVV10": 335.5, "r²SCAN": 344.9, "PBEsol": 313.9, "LDA": 322.7, "HSE06": 345.1}, {"member": "Er", "r²SCAN+rVV10": 138.1, "r²SCAN": 146.1, "PBEsol": 108.2, "LDA": 106.6, "HSE06": 140.7}, {"member": "Ga", "r²SCAN+rVV10": 394.5, "r²SCAN": 403.4, "PBEsol": 364.3, "LDA": 374.4, "HSE06": 393.9}, {"member": "Cr", "note": "Its own record lists a doubt. The search for electronic states lowered the wurtzite phase by 0.17 eV a cell in LDA and 0.07 eV a cell in HSE06. The lower energy is used, but the atoms weren't relaxed again in that state. In the wurtzite phase the DFT code warned of changed_order, lost_moment and unconfirmed_state. In r²SCAN+rVV10 the wurtzite phase has almost no gap, for which the run's four k-points are few. In PBEsol and LDA, the top of the route by the layered hexagonal structure didn't settle, so it has no value there. In r²SCAN+rVV10 the band by the layered hexagonal structure passes through a structure 22 meV per formula unit below both polar states. The barrier that is given counts from the start, and the climb out of that structure is larger. The structure found as the top of the route by the layered hexagonal structure lies no higher than an end of its path in HSE06 (-12.9 meV per formula unit), so it's no top there, and isn't given as a barrier. In PBEsol the band by the layered hexagonal structure settled on another way than in r²SCAN+rVV10, so its top isn't counted as this route's barrier. In LDA the band by the layered hexagonal structure settled on another way than in r²SCAN+rVV10, so its top isn't counted as this route's barrier. In images of the route by the layered hexagonal structure, the DFT code warned of changed_order, lost_moment, lower_energy_magnetic_state and unconfirmed_state. In r²SCAN+rVV10 the top of the route by the layered hexagonal structure has almost no gap, for which the run's four k-points are few.", "r²SCAN+rVV10": 5.1, "r²SCAN": 10.3}], "agreement": {"margin": 2.0, "all methods": {"on_each_member's_sign": {"agree": 7, "disagree": 0}, "on_each_pair's_order": {"agree": 20, "disagree": 0, "too_close_to_tell": 1}}, "r²SCAN against r²SCAN+rVV10": {"on_each_member's_sign": {"agree": 7, "disagree": 0}, "on_each_pair's_order": {"agree": 21, "disagree": 0}, "mean_difference": 7.53, "mean_absolute_difference_as_percent_of_the_mean_size": 4.6, "mean_absolute_difference_in_changes_between_members_as_percent_of_their_mean_size": 1.0}, "HSE06 against r²SCAN+rVV10": {"on_each_member's_sign": {"agree": 6, "disagree": 0}, "on_each_pair's_order": {"agree": 14, "disagree": 0, "too_close_to_tell": 1}, "mean_difference": 2.33, "mean_absolute_difference_as_percent_of_the_mean_size": 2.1, "mean_absolute_difference_in_changes_between_members_as_percent_of_their_mean_size": 3.7}, "PBEsol against r²SCAN+rVV10": {"on_each_member's_sign": {"agree": 5, "disagree": 0}, "on_each_pair's_order": {"agree": 10, "disagree": 0}, "mean_difference": -28.2, "mean_absolute_difference_as_percent_of_the_mean_size": 12.6, "mean_absolute_difference_in_changes_between_members_as_percent_of_their_mean_size": 2.9}, "LDA against r²SCAN+rVV10": {"on_each_member's_sign": {"agree": 5, "disagree": 0}, "on_each_pair's_order": {"agree": 10, "disagree": 0}, "mean_difference": -25.5, "mean_absolute_difference_as_percent_of_the_mean_size": 11.4, "mean_absolute_difference_in_changes_between_members_as_percent_of_their_mean_size": 6.5}}}, {"quantity": "the barrier on the lowest free path found, in meV per formula unit", "methods_and_checks": ["DFT, from structures that the learned potential PET-MAD proposed. Each semilocal functional has its own relaxations, and any other method is a single point on those of r²SCAN+rVV10. A barrier is its top over the starting state, so it leaves out the larger climb from any lower structure on the way. On a free path the rows of atoms needn't reverse in step, so its barrier depends on the cell's size. The main method is r²SCAN+rVV10. The other methods have only the saddle that is highest in the main one. Barriers have no measured values. The nearest checks against measurements follow, for r²SCAN+rVV10. The steepest slope of a uniform reversal's energy against its polarisation, in stress-free cells, against alloy films' coercive fields: 4.0 times as large on 9 values (mark 50%). This missed our marks. In clamped AlScN it's 6 times. Films switch by nuclei and moving walls. That slope's relative changes, against those of coercive fields: the changes are 39% off; 12 of 14 go the right way. This met our marks."], "members": [{"member": "Sc", "note": "The wurtzite phase isn't kept in PBEsol and LDA. Its own record lists a doubt. In r²SCAN no saddle was found near the free path's top, so it has no value there. The free path's top lies at 0.03 eV a cell in PET-MAD and 0.58 in r²SCAN+rVV10, where an atom has moved 0.16 Å from the path. So the search is a poor guide here, and it wasn't tested that this saddle still joins the two states.", "r²SCAN+rVV10": 12.8, "HSE06": 12.2}, {"member": "Y", "r²SCAN+rVV10": 30.7, "r²SCAN": 29.1, "PBEsol": 29.7, "LDA": 30.8, "HSE06": 27.4}, {"member": "La", "note": "No value, as the wurtzite phase stayed polar, but distorted past our own limit of 0.40 Å rms."}, {"member": "Lu", "r²SCAN+rVV10": 43.7, "r²SCAN": 44.3, "PBEsol": 38.5, "LDA": 37.9, "HSE06": 39.4}, {"member": "In", "r²SCAN+rVV10": 95.4, "r²SCAN": 90.6, "PBEsol": 90.8, "LDA": 95.7, "HSE06": 89.0}, {"member": "Er", "r²SCAN+rVV10": 41.5, "r²SCAN": 39.2, "PBEsol": 38.3, "LDA": 40.0, "HSE06": 35.5}, {"member": "Ga", "r²SCAN+rVV10": 106.9, "r²SCAN": 102.1, "PBEsol": 102.5, "LDA": 108.4, "HSE06": 100.8}, {"member": "Cr", "note": "No value, for a reason that its own record gives."}], "agreement": {"margin": 2.0, "all methods": {"on_each_member's_sign": {"agree": 6, "disagree": 0}, "on_each_pair's_order": {"agree": 14, "disagree": 1}}, "HSE06 against r²SCAN+rVV10": {"on_each_member's_sign": {"agree": 6, "disagree": 0}, "on_each_pair's_order": {"agree": 15, "disagree": 0}, "mean_difference": -4.45, "mean_absolute_difference_as_percent_of_the_mean_size": 8.1, "mean_absolute_difference_in_changes_between_members_as_percent_of_their_mean_size": 5.9}, "r²SCAN against r²SCAN+rVV10": {"on_each_member's_sign": {"agree": 5, "disagree": 0}, "on_each_pair's_order": {"agree": 10, "disagree": 0}, "mean_difference": -2.58, "mean_absolute_difference_as_percent_of_the_mean_size": 4.4, "mean_absolute_difference_in_changes_between_members_as_percent_of_their_mean_size": 6.8}, "PBEsol against r²SCAN+rVV10": {"on_each_member's_sign": {"agree": 5, "disagree": 0}, "on_each_pair's_order": {"agree": 9, "disagree": 0, "too_close_to_tell": 1}, "mean_difference": -3.68, "mean_absolute_difference_as_percent_of_the_mean_size": 5.8, "mean_absolute_difference_in_changes_between_members_as_percent_of_their_mean_size": 4.8}, "LDA against r²SCAN+rVV10": {"on_each_member's_sign": {"agree": 5, "disagree": 0}, "on_each_pair's_order": {"agree": 9, "disagree": 1}, "mean_difference": -1.08, "mean_absolute_difference_as_percent_of_the_mean_size": 2.9, "mean_absolute_difference_in_changes_between_members_as_percent_of_their_mean_size": 7.9}}}, {"quantity": "the polarisation that reverses by the layered hexagonal structure, in μC/cm²", "methods_and_checks": ["DFT, from structures that the learned potential PET-MAD proposed. Each semilocal functional has its own relaxations, and any other method is a single point on those of r²SCAN+rVV10. The nearest checks against measurements follow, for r²SCAN+rVV10. The polarisation, against the remanent one of AlScN, AlBN, AlYN, AlGdN, GaScN and ZnMgO films: 7% off on 15 values (mark 10%); the changes are 37% off; 6 of 6 go the right way. This met our marks."], "members": [{"member": "Sc", "note": "The wurtzite phase isn't kept in PBEsol and LDA.", "r²SCAN+rVV10": 79.3, "r²SCAN": 85.9}, {"member": "Y", "r²SCAN+rVV10": 83.5, "r²SCAN": 84.5, "PBEsol": 82.1, "LDA": 82.3}, {"member": "La", "note": "No value, as the wurtzite phase stayed polar, but distorted past our own limit of 0.40 Å rms."}, {"member": "Lu", "r²SCAN+rVV10": 90.1, "r²SCAN": 91.5, "PBEsol": 88.7, "LDA": 88.3}, {"member": "In", "r²SCAN+rVV10": 120.1, "r²SCAN": 119.7, "PBEsol": 120.2, "LDA": 122.5}, {"member": "Er", "r²SCAN+rVV10": 87.0, "r²SCAN": 88.4, "PBEsol": 85.9, "LDA": 86.1}, {"member": "Ga", "r²SCAN+rVV10": 135.5, "r²SCAN": 135.0, "PBEsol": 134.9, "LDA": 137.4}, {"member": "Cr", "note": "No value, for a reason that its own record gives."}], "agreement": {"margin": 0.3, "all methods": {"on_each_member's_sign": {"agree": 6, "disagree": 0}, "on_each_pair's_order": {"agree": 14, "disagree": 1}}, "r²SCAN against r²SCAN+rVV10": {"on_each_member's_sign": {"agree": 6, "disagree": 0}, "on_each_pair's_order": {"agree": 14, "disagree": 1}, "mean_difference": 1.58, "mean_absolute_difference_as_percent_of_the_mean_size": 1.9, "mean_absolute_difference_in_changes_between_members_as_percent_of_their_mean_size": 10.5}, "PBEsol against r²SCAN+rVV10": {"on_each_member's_sign": {"agree": 5, "disagree": 0}, "on_each_pair's_order": {"agree": 10, "disagree": 0}, "mean_difference": -0.88, "mean_absolute_difference_as_percent_of_the_mean_size": 0.9, "mean_absolute_difference_in_changes_between_members_as_percent_of_their_mean_size": 2.8}, "LDA against r²SCAN+rVV10": {"on_each_member's_sign": {"agree": 5, "disagree": 0}, "on_each_pair's_order": {"agree": 10, "disagree": 0}, "mean_difference": 0.08, "mean_absolute_difference_as_percent_of_the_mean_size": 1.6, "mean_absolute_difference_in_changes_between_members_as_percent_of_their_mean_size": 8.4}}}]}